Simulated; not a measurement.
{"formula": "NH4Cl", "space_group": "P-43m", "property": "the elastic constants, and the bulk, shear and Young's moduli", "method": {"name": "small strains, starting from the crystal as relaxed in RPBE", "program": "our DFT code", "run_in": "RPBE", "as_run": ["Our DFT code strained the relaxed crystal, in RPBE."], "in_general": "The cell is strained slightly along each independent direction, its atoms are relaxed, and the elastic constants are read from the stresses, in the ground state's own method and magnetic order. The moduli are Hill's means for a dense polycrystal at 0 K. They say how a perfect crystal gives at first, and nothing of when it yields or breaks. Our DFT code, VASP or ABINIT gives the forces and stresses, and our own scripts fit the constants to them. Outside our DFT code they also relax the atoms, and they correct VASP's stress for its cutoff.", "caveats": ["The moduli of chains, molecules or separate atoms can depend strongly on how dispersion forces are treated. In our tests on seven such crystals, rVV10 multiplied r²SCAN's bulk modulus by 1.0 to 2.1, most in a noble gas and least in those with hydrogen bonds.", "At room temperature it is cubic, with its NH₄ ions in two orientations at random. This is the cubic form that it takes when cold, in which they all have the same."]}, "notes": ["Our DFT code strained the relaxed crystal, in RPBE.", "The moduli of chains, molecules or separate atoms can depend strongly on how dispersion forces are treated. In our tests on seven such crystals, rVV10 multiplied r²SCAN's bulk modulus by 1.0 to 2.1, most in a noble gas and least in those with hydrogen bonds."], "caution": "Some of these results are doubtful; see the notes after them.", "values": {"bulk_modulus_in_GPa": 16, "shear_modulus_in_GPa": 6, "Young's_modulus_in_GPa": 16}, "structure": {"cell": {"a": 4.013}, "sites": [["N", "1a", 0, 0, 0], ["H", "4e", 0.1493, 0.1493, 0.1493], ["Cl", "1b", 0.5, 0.5, 0.5]], "relaxed_in": "RPBE", "starting_structure": "a calculated one from the Materials Project"}, "notes_on_the_results": {"notes": ["Elastic constants in GPa (atoms relaxed under strains of about 1%): C₁₁ = 35.9, C₁₂ = 5.7, C₄₄ = 2.7.", "A polycrystal, by Hill's mean: bulk modulus 15.8 GPa, shear modulus 5.9 GPa, Young's modulus 15.6 GPa, Poisson's ratio 0.33. The crystal is so anisotropic that the mean is only a rough guide, since Reuss's and Voigt's bounds put the shear modulus between 4.1 and 7.7 GPa."]}, "run_times": {"this_calculation": ["Our DFT code, RPBE relaxation in a fixed cell for the elastic constants, 2 runs (6 atoms, 7×7×7 k-mesh, 5 steps): 8 s each on 4 vCPUs (Intel Xeon)."]}}